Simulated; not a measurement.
{"formula": "BaZn2Sb2", "space_group": "Pnma", "property": "vacancy", "of": {"defect": "Ba vacancy", "charge": 0}, "method": {"name": "r²SCAN+rVV10 supercell, relaxed in a fixed cell", "program": "dft", "known_error": "In 25 pure metals the vacancy's energy was 0.3 eV from the measured one on average and up to 1.1 eV off, and five vacancies other than O's in compounds with a gap were 0.2 to 1.1 eV too low; no alloy or metallic compound was checked, and of magnetic compounds only two oxides, whose O vacancies were 0.3 and 0.9 eV too high."}, "notes": ["It is in a supercell of 60 atoms that repeats every 10.5 Å.", "In the compound the chemical potential of Ba is at most its element's, and wherever it is lower, the vacancy costs less by as much.", "This functional tends to spread holes that may really be localised, with a distortion and a deep level, and no starting structure was made to localise a single one.", "Only the neutral defect was calculated, though in a crystal with a gap a charged one may cost less.", "The values leave out spin–orbit coupling."], "caution": "The crystal's structure or ground state is in some doubt; see the notes after the results.", "values": {"formation_energy_with_its_atom_put_in_its_element_eV": 3.39, "the_same_with_no_atom_moved_eV": 3.58, "element_as": "bcc Ba (space group Im-3m)", "change_of_net_moment_muB": null}, "structure": {"cell": {"a": 10.523, "b": 4.495, "c": 11.578}, "sites": [["Ba", "4c", 0.2452, 0.25, 0.1775], ["Zn", "4c", 0.0516, 0.25, 0.8801], ["Zn", "4c", 0.0975, 0.25, 0.4513], ["Sb", "4c", 0.3501, 0.25, 0.4628], ["Sb", "4c", 0.476, 0.25, 0.8385]], "relaxed_in": "r²SCAN+rVV10", "starting_structure": "a calculated one from the Materials Project"}, "ground_state": {"method": "r²SCAN+rVV10", "program": "dft", "energy_above_hull_meV_per_atom": 0, "magnetic_order": "none"}, "notes_on_the_results": {"notes": ["Relaxing moves the nearest atoms: 7 Sb by between 0.09 Å inwards and 0.06 Å outwards; 9 Zn by between 0.21 Å inwards and 0.09 Å outwards.", "Its cell was run without spin, so no moment was looked for. The crystal's gap in r²SCAN+rVV10 is 0.06 eV, and the vacancy leaves 2.0 holes in the valence band or near it. Electrons or holes crowd the band of so small a cell, and an estimate of that, 0.40 eV, has been taken off the energy. Even so, the vacancy's energy can lie 0.5 eV from a lone one's.", "A learned potential (PET-OMat) gave DFT its first guess, and found no other low minimum by pushing the atoms around this vacancy. Four further starting structures for DFT had a new bond between two of the vacancy's anions. Those gave no clearly lower form.", "The remaining notes are on the crystal's structure and ground state.", "Learned potentials relaxed some other structures of this formula and put them higher, and DFT didn't calculate them, so one may still be lower.", "In r²SCAN+rVV10, a gap as narrow as this crystal's is often half the real one, or less."]}, "run_times": {"this_property": ["The learned potential PET-OMat, relaxations of a supercell with a vacancy (59 atoms, 1 defect position): 38 s on 16 vCPUs (AMD EPYC).", "r²SCAN+rVV10 relaxation in a fixed cell, 6 runs (12 k-points): from 53 s (60 atoms, 4 steps) to 1.8 min (59 atoms, 8 steps) on 16 vCPUs (AMD EPYC), summing to 7.3 min.", "r²SCAN+rVV10 single point, 3 runs: from 27 s (20 atoms, 288 k-points) to 3.7 min (59 atoms, 96 k-points) on 16 vCPUs (AMD EPYC), summing to 4.8 min.", "r²SCAN+rVV10 single point (20 atoms, 36 k-points): 20 s on 4 vCPUs (AMD EPYC).", "Together these used 3.4 vCPU-hours.", "Its runs, timed or not, include those on the perfect crystal, but not any shared ones behind its element's energy."]}}